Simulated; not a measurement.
{"formula": "Mg3Co7B2", "space_group": "R-3m", "property": "magnetic ground state among collinear orders", "method": {"name": "r²SCAN", "program": "dft", "known_error": "On metals of V to Ni other than oxides and halides in our tests, it told rightly whether a magnet has a net moment or is an antiferromagnet in 82 of 96, made strong magnets' net moments 14% too large on average, and gave moments to 13 of 22 that have no magnetic order. Its competing phases and elements may have used any of our builds. Put on one zero, their energies agreed within 0.13 meV per atom in nine of ten, but about one magnetic run in fifty ended in another state."}, "notes": ["The moments are spins alone, and a site's is that within a sphere whose radius is about 0.4 of its atom's shortest bond.", "A label such as Mg2 counts that element's sites, in the structure's order.", "r²SCAN puts the magnetic metals Cr, Fe and Co too low in energy beside many of their compounds, so one that has been made can seem unstable, most of all where that element is among its competing phases.", "Plain r²SCAN's moments in the antiferromagnetic metals that we tested were about right where the measured ones are large, but 1 to 2 μB too high where those are about 2 μB or less. Plain r²SCAN also gives moments, small or large, to many metals that have no magnetic order."], "caution": "Some of these results are doubtful; see the notes after them.", "structure": {"cell": {"a": 4.936, "c": 20.327}, "sites": [["Mg", "3a", 0, 0, 0], ["Mg", "6c", 0, 0, 0.1448], ["Co", "3b", 0, 0, 0.5], ["Co", "18h", 0.167, 0.833, 0.263], ["B", "6c", 0, 0, 0.333]], "relaxed_in": "r²SCAN", "starting_structure": "a calculated one from the Alexandria database"}, "values": {"magnetic_order": "antiferromagnetic", "kind_of_order_is_decided_in_this_method": true, "net_moment_μB_per_formula_unit": 0.0, "site_moments_μB": {"Mg2": [0.08, -0.08], "Co1": [2.0, -2.0], "Co2": [1.5, -1.5]}, "list_of_orders": [{"order": "the ground state's order (spins opposed in none of the Co1–Co2 pairs at 2.41 Å, none of the Co2–Co2 pairs at 2.45 Å and all at 2.81 Å)", "energy_meV_per_magnetic_atom": -40}, {"order": "parallel spins", "energy_meV_per_magnetic_atom": 0}, {"order": "spins opposed in none of the Co1–Co2 pairs at 2.41 Å, 2/3 of the Co2–Co2 pairs at 2.45 Å and 2/3 at 2.81 Å", "energy_meV_per_magnetic_atom": 24}, {"order": "spins opposed in all of the Co1–Co2 pairs at 2.41 Å, none of the Co2–Co2 pairs at 2.45 Å and none at 2.81 Å (1.0 to 1.4 μB on Co)", "energy_meV_per_magnetic_atom": 110}]}, "ground_state": {"method": "r²SCAN", "program": "dft", "energy_above_hull_meV_per_atom": 37}, "notes_on_the_results": {"notes": ["By their coarse meshes of k-points, the list's energies can be several meV off.", "Spins are parallel out to 2.47 Å, and opposed in all of the Co2–Co2 pairs at 2.86 Å and in all at 3.78 Å. The spins form (001) layers 2.0 to 2.9 Å apart, three up and three down.", "This is the lowest state found from 18 collinear starts. The list's distances and energies, per Co, are from rougher runs with fewer k-points, on the structure relaxed from parallel spins. With the two compared states relaxed and with the full k-points, this state lies 48 meV per Co below parallel spins. The list leaves out further states, from +43 up."]}}